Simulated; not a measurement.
{"formula": "Cu2Ga2TeS3", "space_group": "C2", "property": "phonon spectrum", "method": {"name": "harmonic phonons by finite displacements in r²SCAN", "program": "The DFT code for the forces and phonopy 4.13 for the interpolation, with our own scripts for the force constants and sums", "known_error": "In our tests of r²SCAN on insulators without moments, the highest optical frequency at Γ, without any longitudinal shift, was typically 1.3% from the measured one (91 crystals) and the entropy at 298 K 1.2% (62), with nine in ten within about 6 and 4%, but one soft polar mode was 30% too low."}, "notes": ["The force constants are from frozen waves at 6 distinct wavevectors, on a superlattice that is at least 10 Å across.", "The LO–TO splitting is from Born charges and ε∞ found by perturbation theory with r²SCAN.", "The optical frequencies at Γ are without the shift of the longitudinal modes.", "The sums over the modes are given whether or not the crystal survives to each temperature, and leave out anharmonicity and thermal expansion.", "An instability between the calculated wavevectors could be missed, as could a weak one to a uniform strain.", "The Debye temperature is that of a Debye spectrum with the same mean frequency, and can lie far from the usual one, which rests on the sound waves.", "The dispersion's lines are in the reciprocal axes of the conventional cell, and run from Γ up to the wave that doubles the primitive cell. A point with * is interpolated, which is least sure for the lowest branches, and can make a real mode imaginary. At ζ = 0 the longitudinal modes have their shift for that direction.", "Wavevectors q are in the reciprocal axes of the conventional cell.", "The values leave out spin–orbit coupling.", "The remaining notes are on the crystal's structure and ground state.", "r²SCAN puts Cu's and Ag's filled d levels too high, so such a compound's gap is typically 0.6 to 1.1 eV too narrow, and can close."], "structure": {"cell": {"a": 12.141, "b": 5.484, "c": 5.513, "beta": 116.31}, "sites": [["Cu", "4c", 0.1382, 0, 0.8629], ["Ga", "4c", 0.1301, 0.5417, 0.3961], ["Te", "2a", 0, 0.2593, 0], ["S", "2b", 0, 0.78, 0.5], ["S", "4c", 0.25, 0.2769, 0.746]], "relaxed_in": "r²SCAN", "starting_structure": "a calculated one from the Open Quantum Materials Database"}, "values": {"has_imaginary_modes": false, "highest_frequency_cm-1": 363, "optical_frequencies_at_gamma_cm-1": [72, 78, 92, 99, 103, 113, 150, 157, 171, 185, 216, 220, 253, 257, 274, 297, 304, 319, 323, 331, 336], "highest_longitudinal_frequency_at_gamma_cm-1": 363, "frequencies_at_zone_boundary_cm-1": {"q = (1/2, 1/2, 1/2)": [57, 60, 62, 68, 70, 76, 95, 101, 142, 145, 156, 169, 174, 217, 222, 257, 265, 268, 305, 308, 317, 325, 335, 337], "q = (1, 0, 0)": [59, 66, 71, 74, 77, 84, 89, 90, 130, 136, 155, 168, 171, 222, 223, 253, 267, 273, 304, 314, 318, 319, 343, 344], "q = (0, 0, 1/2)": [61, 69, 76, 77, 82, 90, 105, 106, 120, 139, 156, 166, 178, 213, 221, 251, 267, 271, 287, 317, 328, 333, 335, 342], "q = (1, 0, 1/2)": [61, 69, 73, 77, 82, 97, 99, 105, 137, 141, 149, 161, 171, 216, 217, 250, 268, 270, 298, 308, 326, 334, 334, 346], "q = (1/2, 1/2, 0)": [61, 67, 75, 78, 86, 89, 103, 108, 128, 139, 153, 168, 171, 215, 216, 258, 263, 271, 297, 302, 332, 334, 336, 341]}, "dispersion_cm-1": {"(ζ, 0, 0)": {"ζ = 0": [0, 0, 0, 72, 78, 92, 99, 103, 113, 150, 157, 172, 185, 220, 220, 253, 266, 275, 297, 304, 319, 325, 331, 358], "ζ = 1/4*": [19, 23, 36, 72, 78, 91, 98, 101, 110, 150, 159, 172, 181, 219, 221, 253, 267, 274, 298, 306, 318, 323, 333, 357], "ζ = 1/2*": [40, 42, 64, 74, 78, 87, 95, 98, 103, 151, 163, 171, 173, 220, 223, 253, 267, 274, 301, 309, 317, 322, 336, 353], "ζ = 3/4*": [55, 57, 69, 75, 82, 85, 91, 94, 110, 149, 159, 167, 171, 221, 223, 253, 267, 273, 303, 312, 317, 321, 339, 348], "ζ = 1": [59, 66, 71, 74, 77, 84, 89, 90, 130, 136, 155, 168, 171, 222, 223, 253, 267, 273, 304, 314, 318, 319, 343, 344]}, "(0, ζ, 0)": {"ζ = 0": [0, 0, 0, 72, 78, 92, 99, 103, 113, 151, 157, 171, 185, 216, 221, 257, 262, 274, 299, 304, 323, 330, 336, 344], "ζ = 1/4*": [41, 47, 64, 75, 80, 88, 98, 103, 113, 149, 155, 170, 180, 215, 218, 259, 262, 273, 298, 301, 330, 331, 336, 342], "ζ = 1/2*": [64, 69, 70, 74, 90, 94, 102, 105, 124, 145, 148, 169, 172, 215, 215, 259, 263, 271, 299, 299, 333, 335, 337, 340], "ζ = 3/4*": [63, 68, 73, 76, 84, 88, 96, 96, 132, 139, 152, 168, 170, 219, 219, 256, 267, 268, 301, 307, 326, 327, 340, 343], "ζ = 1": [59, 66, 71, 74, 77, 84, 89, 90, 130, 136, 155, 168, 171, 222, 223, 253, 267, 273, 304, 314, 318, 319, 343, 344]}, "(0, 0, ζ)": {"ζ = 0": [0, 0, 0, 72, 78, 92, 99, 103, 113, 150, 157, 171, 185, 220, 221, 253, 261, 277, 297, 317, 319, 331, 331, 337], "ζ = 1/8*": [20, 26, 39, 73, 79, 89, 98, 103, 112, 150, 157, 171, 183, 218, 222, 253, 263, 276, 296, 315, 322, 330, 332, 337], "ζ = 1/4*": [38, 49, 72, 75, 80, 86, 95, 105, 110, 149, 157, 170, 180, 216, 221, 252, 266, 273, 293, 315, 327, 330, 332, 340], "ζ = 3/8*": [53, 65, 73, 79, 83, 91, 102, 107, 110, 145, 157, 167, 178, 214, 221, 251, 267, 271, 289, 316, 328, 332, 334, 341], "ζ = 1/2": [61, 69, 76, 77, 82, 90, 105, 106, 120, 139, 156, 166, 178, 213, 221, 251, 267, 271, 287, 317, 328, 333, 335, 342]}}, "density_of_states": {"bin_width_cm-1": 20, "percent_of_modes": [0, 1, 4, 14, 11, 5, 2, 8, 8, 0, 7, 2, 4, 8, 4, 6, 13, 3, 0]}, "mean_frequency_cm-1": 190, "mean_frequency_by_element_cm-1": {"Cu": 117, "Ga": 174, "Te": 130, "S": 269}, "debye_temperature_of_the_mean_frequency_K": 364, "widest_gap_cm-1": 28, "branch_groups": [{"branches": 13, "range_cm-1": [0, 185], "kinetic_energy_percent": {"Cu": 43, "Ga": 28, "Te": 18, "S": 11}}, {"branches": 2, "range_cm-1": [213, 224], "kinetic_energy_percent": {"Ga": 54, "Te": 32, "S": 11}}, {"branches": 3, "range_cm-1": [250, 277], "kinetic_energy_percent": {"S": 85, "Cu": 10}}, {"branches": 6, "range_cm-1": [287, 363], "kinetic_energy_percent": {"S": 81, "Ga": 18}}], "zero_point_energy_meV_per_atom": 35.3, "vibrational_free_energy_meV_per_atom": {"50 K": 35, "100 K": 31, "200 K": 12, "298 K": -16, "600 K": -146, "1000 K": -377}, "vibrational_entropy_J_per_K_mol_atoms": {"50 K": 3.8, "100 K": 11.2, "200 K": 23.6, "298 K": 32.3, "600 K": 49.0, "1000 K": 61.6}, "isochoric_heat_capacity_J_per_K_mol_atoms": {"50 K": 7.1, "100 K": 14.3, "200 K": 20.9, "298 K": 22.9, "600 K": 24.4, "1000 K": 24.7}, "isochoric_specific_heat_at_298_K_J_per_g_K": 0.374, "mean_on_site_force_constant_N_per_m": {"Cu": 62, "Ga": 156, "Te": 160, "S": 149}, "rms_displacement_along_one_axis_at_298_K_Å": {"Cu": 0.121, "Ga": 0.094, "Te": 0.09, "S": 0.091}, "rms_displacement_along_one_axis_at_0_K_Å": {"Cu": 0.052, "Ga": 0.043, "Te": 0.037, "S": 0.049}, "rms_displacement_by_axis_at_298_K_Å": {"Cu": {"a": 0.117, "b": 0.124, "c": 0.12}, "Ga": {"a": 0.093, "b": 0.094, "c": 0.096}, "Te": {"a": 0.094, "b": 0.088, "c": 0.092}, "S": {"a": 0.09, "b": 0.09, "c": 0.091}}}, "ground_state": {"method": "r²SCAN", "program": "dft", "energy_above_hull_meV_per_atom": 42, "magnetic_order": "none"}, "notes_on_the_results": {"notes": ["The zone's boundary is listed only where a wave doubles the cell. The softest mode there has 45% of its kinetic energy on Te, 37% on Cu and 12% on Ga."]}, "run_times": {"this_property": ["r²SCAN single point (8 atoms, 384 k-points): 41 s on 4 vCPUs (AMD EPYC).", "r²SCAN single point, 113 runs: from 14 s (8 atoms, 384 k-points) to 57 s (16 atoms, 192 k-points) on 16 vCPUs, summing to 59 min.", "r²SCAN DFPT permittivity and Born charges with their ground state (8 atoms, 128 k-points, 432-point k-mesh for the density and further k-points of its own for the field's response): 2.0 min on 16 vCPUs (AMD EPYC).", "phonopy, phonon spectrum and thermal properties from given force constants (8 atoms): 3 s on 4 vCPUs (AMD EPYC).", "phonopy, phonon density of states from given force constants (8 atoms): 3 s on 4 vCPUs (AMD EPYC).", "phonopy, phonon dispersion from given force constants (8 atoms): 2 s on 4 vCPUs (AMD EPYC).", "Together these used 16 vCPU-hours."]}}